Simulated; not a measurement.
{"formula": "CaAu3Ge", "space_group": "P4/nmm", "property": "orbital make-up of the electronic states", "method": {"name": "r²SCAN, with Löwdin's projections of the states", "program": "our DFT code", "known_error": "In our tests on 61 crystals, our DFT code and VASP agreed within 0.05 eV on a centre and 1 point on a share nine times in ten, but another choice of orbitals often changes a share by 10 to 60% of itself, and typically moves a centre by 0.1 eV, or by 0.3 for an early metal's d and 0.7 for a metal's p."}, "notes": ["Our DFT code projects the states on free atoms' orbitals, made orthogonal by Löwdin's method, and our own script averages over energy, so counts and shares are approximate.", "A shell's centre is the mean energy of the middle 80% of its filled states, over all its element's atoms, and its marks are the means around their 10% and 90% points. Its count includes its share of the bonds, so a formally empty shell has one too.", "Energies are from the Fermi level, and states are counted down to −12 eV, or −17 for Ge 4s and Ge 4p. A shell may have gaps between its marks, so its centre is a mean and needn't be a level. Weight in a distant band can pull a mark far out, and the centre too.", "Densities of states are of both spins, and are converged to about 5%, except beside narrow peaks and in dips. Those at the Fermi level are averaged over about 0.1 eV, so beside a steep edge they take in its tail.", "The empty d shell of Ca is projected on for the shares, and not for the counts.", "The d shell of Ca is wide enough to take in part of the neighbours' states, so its weight at the Fermi level can be too high.", "These states are calculated without spin–orbit coupling, which would split Au 5d."], "caution": "Some of these results are doubtful; see the notes after them.", "structure": {"origin_choice": 2, "cell": {"a": 6.056, "c": 5.715}, "sites": [["Ca", "2a", 0.75, 0.25, 0], ["Au", "2c", 0.25, 0.25, 0.1725], ["Au", "4e", 0, 0, 0.5], ["Ge", "2c", 0.25, 0.25, 0.7466]], "relaxed_in": "r²SCAN", "starting_structure": "a calculated one, made by putting other elements into a structure from the Materials Project or the Crystallography Open Database and relaxing it with the learned potential PET-OMat"}, "values": {"filled_shells": {"Au 5d": {"electrons_per_atom": 9.7, "centre_eV": -4.83, "lower_mark_eV": -6.4, "upper_mark_eV": -3.2}, "Ge 4s": {"electrons_per_atom": 1.6, "centre_eV": -9.28, "lower_mark_eV": -11.1, "upper_mark_eV": -2.8}, "Ge 4p": {"electrons_per_atom": 3.4, "centre_eV": -3.69, "lower_mark_eV": -6.9, "upper_mark_eV": -0.8}}, "states_at_the_fermi_level_per_eV_per_atom": 0.41, "mean_states_per_eV_per_atom_in_ranges_from_the_fermi_level": {"−1.5 to 0 eV": 0.35, "−0.3 to 0 eV": 0.39, "0 to 0.3 eV": 0.37, "0 to 1.5 eV": 0.37}, "shares_at_the_fermi_level_percent": {"Ca 3d": 21, "Ge 4p": 15, "Au 5d": 12, "Ge 4s": 4, "the rest": 48}, "states_at_the_fermi_level_per_eV_per_atom_of_its_element": {"Ca 3d": 0.43, "Au 5d": 0.081, "Ge 4s": 0.089, "Ge 4p": 0.32}}, "ground_state": {"method": "r²SCAN", "program": "our DFT code", "energy_above_hull_meV_per_atom": 26, "magnetic_order": "none"}, "notes_on_the_results": {"notes": ["Within 1.5 eV of the Fermi level the density of states, per eV and atom and averaged over about 0.1 eV, is highest (0.49) at −1.05 eV. It stays above half of that from −1.88 to −0.73 eV, which reaches beyond those 1.5 eV. Within 1.5 eV of the Fermi level it is lowest (0.13) at −0.50 eV.", "The rest of the states lies in shells that aren't named, such as most elements' outer s, or in no orbital, as between the atoms. At the Fermi level it is so large that the named shells are a poor description. Most metals' empty p shells aren't projected on, so their neighbours' counts and shares take in part of that weight.", "The remaining notes are on the crystal's structure and ground state.", "Learned potentials relaxed some other structures of this formula and put them higher, and DFT didn't calculate them, so one may still be lower."]}, "run_times": {"this_property": ["Our DFT code, r²SCAN single point with density of states, 2 runs (10 atoms, 6×6×6 k-mesh, 1,452-point k-mesh for the density of states): 20 to 21 s each on 16 vCPUs (AMD EPYC).", "Of these, the runs added for the analysis of the shells (methods run: r²SCAN) used 5.3 vCPU-minutes.", "Of these, the runs added for the analysis of the Fermi level (methods run: r²SCAN) used 5.6 vCPU-minutes.", "A calculation may also rest on runs that weren't added for it."]}}